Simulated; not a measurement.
{"formula": "SrPdSn3", "space_group": "I4mm", "property": "dilute substitutional solute", "of": {"solute": "Mg"}, "method": {"name": "r²SCAN supercell, relaxed in a fixed cell and corrected for its strain", "program": "dft", "known_error": "In pure non-magnetic metals, plain r²SCAN missed 22 measured heats of solution by 0.13 eV on average and up to 0.5, 32 changes of volume by 0.6 Å³ and up to 3.8, with transition metals' the worst, and 18 bindings with a vacancy by 0.07 eV and up to 0.2, and all three heats at saturation were 0.3 to 0.7 eV too high; no compound was checked."}, "notes": ["One atom of Mg took the place of one of Sn or Pd or Sr in a supercell of 50 atoms that repeats every 10.8 Å, and the atoms were relaxed in the fixed cell. Each of four unlike sites was calculated.", "An element's sites are numbered in the order in which the structure lists them.", "The values leave out spin–orbit coupling."], "values": {"replaces": "Sn", "site": ["Sn", "4b", 0, 0.5, 0.2498], "heat_of_solution_from_its_element_eV": -0.2, "chemical_potential_of_the_replaced_atom_for_that_heat_from_its_element_eV": -0.09, "heat_of_solution_at_saturation_eV": 0.36, "change_of_volume_Å3_per_solute_atom": -4.3}, "structure": {"cell": {"a": 4.831, "c": 11.286}, "sites": [["Sr", "2a", 0, 0, 0], ["Pd", "2a", 0, 0, 0.3535], ["Sn", "2a", 0, 0, 0.585], ["Sn", "4b", 0, 0.5, 0.2498]], "relaxed_in": "r²SCAN", "starting_structure": "a measured one from the Crystallography Open Database"}, "ground_state": {"method": "r²SCAN", "program": "dft", "energy_above_hull_meV_per_atom": 0, "magnetic_order": "none"}, "notes_on_the_results": {"notes": ["Its heat of solution on Sn2 is −0.20 eV, counted from hcp Mg (space group P6_3/mmc), so dissolving it gives off heat. That is for the growth of the host that favours the solute most, with a chemical potential, counted from the element at 0 K, of −0.09 eV for Sn, in equilibrium with solid SrPdSn₂ (structure by analogy). The heat would be 0.24 eV on Sn1, 0.35 eV on Pd and 0.66 eV on Sr, in the growth that favours each. So those differences needn't be site preferences. The Mg prefers the site of Sn2 to that of Pd by 0.64 eV where the host is grown poorest in Sn, the site of Sn2 to that of Pd by 0.46 eV where it is poorest in Pd, and the site of Sn2 to that of Pd by 0.59 eV where it is poorest in Sr. At saturation the heat on Sn2 is 0.36 eV, with chemical potentials, counted from the elements at 0 K, of −0.58 eV for Mg and −0.12 eV for Sn, in equilibrium with solid SrSn₂ (structure by analogy), solid Sr₂Pd₃Sn₅ from OQMD and solid Mg₂Pd₃Sn₂ from OQMD. That heat depends on how stable solid SrSn₂, solid Sr₂Pd₃Sn₅ and solid Mg₂Pd₃Sn₂ really are, for which only a predicted structure was used. The higher the heat at saturation, the less dissolves.", "With the Mg on Sn2, relaxing moves the nearest atoms: 2 Pd by 0.04 Å outwards; 2 Sn by 0.05 Å inwards. The Mg ends 0.10 Å off the site, and as nearest neighbours has 2 Pd at 2.68 Å and 2 Sn at 3.06 Å. By the cell's stress and the host's bulk modulus, each atom of Mg would shrink the crystal by 4.3 Å³, or 16% of a mean atom's volume. This state has no moments, and no run started with one on the solute.", "On Sn1 the Mg would change the volume by −3.9 Å³, and has 1 Pd at 2.57 Å and 4 Sn at 3.02 Å. On Pd it would change the volume by +16.3 Å³, and has 5 Sn at 2.73 to 2.85 Å. On Sr it would change the volume by +0.8 Å³, ends 1.37 Å off the site, and has 2 Pd at 2.82 Å and 3 Sn at 2.92 to 3.02 Å.", "No site between the atoms was calculated. Each cell was relaxed again after the Mg had been pushed 0.3 Å off its place, so that no symmetry could hold it. That gained no more than 0.02 eV. A lower form may still have been missed. Zero-point motion and the entropy of vibrations are left out."]}, "run_times": {"this_property": ["Choice of a supercell: 4 s on 16 vCPUs (Intel Xeon).", "r²SCAN single point, 11 runs: from 17 s (5 atoms, 1,200 k-points) to 5.0 min (50 atoms, 120 k-points) on 16 vCPUs, summing to 27 min.", "r²SCAN relaxation in a fixed cell, 12 runs (50 atoms, 12 k-points): from 39 s (5 steps) to 2.0 min (10 steps) on 16 vCPUs (AMD EPYC), summing to 11 min.", "Together these used 10 vCPU-hours.", "Its runs, timed or not, include those on the perfect crystal, but not any shared ones behind its elements' energies and its competing phases."]}}